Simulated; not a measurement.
{"formula": "Cs3LaI6", "space_group": "P4_2/m", "property": "point defect", "of": {"defect": "La vacancy"}, "method": {"name": "r²SCAN+rVV10 supercell at one k-point, searched from several starting structures in PBEsol, corrected for its size, and set against HSE06's band edges", "program": "VASP 6.6.1, with our DFT code for the band edges and the permittivity, and pydefect 0.10.1 for the correction"}, "notes": ["Charges from +3 to −3 were calculated, in a supercell of 60 atoms whose images lie 10.5 Å apart. There, at one mean-value k-point, away from Γ, VASP relaxed 45 defect structures with PBEsol, and then, with r²SCAN+rVV10, the best at each charge that the defect held. A relaxation stops, often at its first step in the second functional, once it is predicted to gain under 4 meV more in the first or 8 meV in the second, and that gain is counted. One that runs out of steps may have up to 50 meV left. The size correction (after Kumagai and Oba) uses a static permittivity of 6.6 to 11.0 by axis.", "Only the nearest neighbours are listed, so longer bonds may be left out.", "The remaining notes are on the crystal's structure and ground state.", "The gap of a halide in r²SCAN+rVV10 is typically 25 to 35% too narrow, by our tests.", "With spin–orbit coupling a gap in r²SCAN+rVV10 is usually too narrow, so it needn't be nearer the real one than the gap without."], "caution": "Some of these results are doubtful; see the notes after them.", "values": {"stable_charges": null, "transition_levels": null, "formation_energy_with_fermi_level_at_valence_band_top_eV": null, "formation_energy_with_fermi_level_in_mid_gap_eV": null}, "structure": {"cell": {"a": 10.542, "c": 8.645}, "sites": [["Cs", "2a", 0, 0, 0], ["Cs", "4j", 0.4062, 0.2314, 0], ["La", "2c", 0, 0.5, 0], ["I", "4j", 0.2891, 0.5748, 0], ["I", "8k", 0.0675, 0.2965, 0.2557]], "relaxed_in": "r²SCAN+rVV10", "starting_structure": "a calculated one from the Materials Project"}, "ground_state": {"method": "r²SCAN+rVV10", "program": "our DFT code", "energy_above_hull_meV_per_atom": 0, "magnetic_order": "none"}, "notes_on_the_results": {"notes": ["The band edges are HSE06's, by our DFT code, 4.2 eV apart. Aligned by the mean electrostatic potential, HSE06's valence-band top lies 0.36 eV below r²SCAN+rVV10's, and its conduction-band bottom 0.16 eV above r²SCAN+rVV10's, whose gap is 3.72 eV with the supercell's settings. These values leave out spin–orbit coupling, which narrows the ground state's gap by 0.30 eV. Unless it is said below, a deep level stays put while those edges move, so its depth changes by that edge's shift.", "The defect's levels aren't settled, since at a charge of −1, −2 and −3 a run didn't finish or didn't settle, and at a charge of +3 and +1 the whole cell rearranged. Started from the same rearrangement, the perfect supercell gains nothing that matters in PBEsol, so the rearrangement is the defect's own, and reaches too far for this cell.", "The study goes on without counting those runs of the defect, so none of the numbers below is settled. As the Fermi level rises through the gap, the defect's charge goes from +3 to +2, then +1, then −1, then −2, then −3. (+3/+2) lies 0.11 eV above the valence-band top and 4.13 eV below the conduction-band bottom. (+2/+1) lies 0.32 eV above the valence-band top and 3.92 eV below the conduction-band bottom. (+1/−1) lies 1.39 eV above the valence-band top and 2.84 eV below the conduction-band bottom. It takes more than one electron at once, but there the charge 0 lies 0.09 eV higher, so near that a negative U isn't shown. (−1/−2) lies 2.17 eV above the valence-band top and 2.07 eV below the conduction-band bottom. (−2/−3) lies 2.56 eV above the valence-band top and 1.67 eV below the conduction-band bottom.", "At a charge of −3, its 6 nearest I (at first 3.16 Å away) move by 0.2 to 0.4 Å outwards. At a charge of −2, with one unpaired electron and 97% of the atoms' spin on two I, its 6 nearest I (at first 3.16 Å away) move by 0.1 to 0.7 Å outwards, and two I have formed a bond of 3.29 Å. At a charge of −1, one I atom nearby moves 2.9 Å towards the site, and then has 1 I at 3.05 Å and 1 Cs at 3.66 Å, while one other I atom moves 2.6 Å, and 3 atoms have between them formed 2 I–I bonds of 2.85 to 3.05 Å. At a charge of +1, one I atom nearby moves 4.0 Å, and then has 1 I at 2.90 Å, and 6 atoms have between them formed 4 I–I bonds of 2.90 to 2.97 Å. At a charge of +2, with one unpaired electron and 91% of the atoms' spin on five I, one I atom nearby moves 3.9 Å, and then has 1 I at 2.89 Å, while 2 other I atoms move 2.1 to 2.3 Å, and 6 atoms have between them formed 4 I–I bonds of 2.89 to 2.96 Å.", "Formation energy, not settled: 3.73 eV with the Fermi level in mid-gap (2.64 eV at the valence-band top and −2.13 eV at the conduction-band bottom), under the conditions of growth that favour the defect most, with a chemical potential, counted from the element at 0 K, of −4.08 eV for La, in equilibrium with I₂ gas at 1000 K and 1 bar and solid CsI from the Materials Project. Under the conditions that favour it least, it costs 3.70 eV more. Where the energy is below zero, the defect would form until it had moved the Fermi level.", "At a charge of −2 the defect can capture a hole from the valence-band top, which frees 2.17 eV. Its luminescence isn't settled, since its levels aren't, so these numbers are only for information. The atoms then rearrange, by 50.7 amu^½ Å in mass-weighted distance, and give 1.19 eV to phonons, so the emission peaks at 0.98 eV. Of that relaxation, 0.10 eV is the correction for the cell's size, mostly for the ions' polarisation beyond it. The motion and its forces are only those within the cell. An atom moves by 1.5 Å or more, so that distance is too long if a like site lies nearer. By the forces that set off that motion, the phonons' mean energy is 5 meV, and so the Huang–Rhys factor is 254. That makes the band 0.18 eV wide at half its height in the cold, and 0.58 eV at 300 K. The two states' parabolas cross 0.20 eV up, which is the classical barrier to capture without light. Any error in HSE06's gap passes into these energies.", "At a charge of +3, +1, 0, −1, −2 and −3 at least one starting structure didn't settle, or rearranged the whole cell, and is left out. At a charge of −1 or above, the vacancy's holes can bond the anions around it in many ways. So further starting structures brought those anions together, or moved one towards the empty site. The most promising new structures, if any, were also relaxed in r²SCAN+rVV10, and count where it finds them clearly lower. A still lower one isn't ruled out. Much of the conduction-band bottom lies on La, whose 4f levels r²SCAN+rVV10 misplaces, so the defect's levels are less sure than usual. That near the valence-band top, and at so high a charge, (+3/+2) may not lie in the gap at all, given the error of the correction for the cell's size.", "The remaining notes are on the crystal's structure and ground state.", "The ground state's band edges weren't searched for again with spin–orbit coupling, so its gap with that may be too wide."], "on_the_method": {"known_error": "This sort of defect wasn't checked systematically, but donors' levels deeper than 0.1 eV were 0.4 eV from measured ones on average, and anion vacancies' 0.6 eV; formation energies were 0.5 eV off for Schottky and Frenkel pairs, nearly all in halides, and a like calculation of neutral oxygen vacancies was 0.8 eV off."}}, "run_times": {"this_property": ["Our DFT code, r²SCAN single point (20 atoms, 3×3×3 k-mesh): 19 s on 4 vCPUs (AMD EPYC).", "Our DFT code, r²SCAN single point (20 atoms, 54 k-points): 11 s on 16 vCPUs (AMD EPYC).", "Our DFT code, r²SCAN single point with band energies, 3 runs (20 atoms): from 18 s (3×3×3 k-mesh, bands at 24 k-points) to 33 s (3×3×3 k-mesh, bands at 34 k-points) on 16 vCPUs, summing to 70 s.", "Our DFT code, HSE06 single point with band energies (20 atoms, 8 k-points, bands at 1 k-point): 4.3 min on 32 vCPUs (Intel Xeon).", "Our DFT code, r²SCAN DFPT Γ-point phonons, permittivity and Born charges with their ground state (20 atoms, 3×3×3 k-mesh, further k-points of its own for the field's response): 81 s on 16 vCPUs (AMD EPYC).", "pydefect, finite-size charge corrections, 44 runs: 2 to 4 s each on 4 vCPUs, summing to 1.9 min.", "Its runs, timed or not, include those on the perfect crystal, and any on an element, but not those behind its hull of competing phases."]}}